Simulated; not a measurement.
{"property": "hyperfine couplings of a paramagnetic defect, as ESR and ENDOR would see them", "host": "hafnon, HfSiO₄", "formula": "HfSiO4", "defect": "B on a site of Si next to an interstitial H", "symbol": "B_Si–H_i", "charge": 1, "spin_S": "1/2", "method": "Every coupling is calculated by DFT, and not measured, in the plane-wave PAW program VASP 6.6.1 (a patched build), with the tensors as in Szász, Hornos, Marsman and Gali (Phys. Rev. B 88, 075202). Each is under its method's name: the screened hybrid HSE06; DD-PBE0, an unscreened hybrid with a share of 1/ε∞ = 0.269 of exact exchange (with ε∞ from r²SCAN in our DFT code); the meta-GGA r²SCAN; or the GGA PBEsol. With less exact exchange a trapped carrier tends to spread further. The cell has 180 sites, on r²SCAN's lattice from our DFT code, with the Γ point alone, a cutoff of 400 eV and the PAW files B, H, Hf_sv, O and Si_GW. The starting structure and the spin came from an earlier search over sites, shapes and spins, in r²SCAN and HSE06 in our DFT code. HSE06 relaxed it at that spin, aiming at forces under 0.05 eV/Å. Each method was then made self-consistent at that one structure and spin, from HSE06's orbitals. The contact term includes VASP's perturbative term for the core's polarisation at B and O, which VASP finds with a GGA's potential in every method. It leaves out the frozen core's polarisation at Hf and Si. No quadrupole coupling is given for Hf, as the field gradient there depends too much on the PAW file or on spin–orbit coupling. The calculation is scalar-relativistic, with no spin–orbit coupling, and so has no g shift and no orbital term. It has no vibrations either. Nuclear spins, moments and abundances are from EasySpin's table, after Stone (IAEA INDC(NDS)-0658 and 0650).", "lab_check": "For nuclei other than transition-metal guests' own, the method passed its check against 73 measured couplings of 45 centres: HSE06's median error in a coupling's size was 7%, with 65 within 30%. DD-PBE0's was 7%, r²SCAN's 10% and PBEsol's 19%. HSE06's median error in 16 measured quadrupole couplings' sizes was 8%, and 58 of 71 centres had the point group of their source's model. Signs weren't checked, and many of the measured values were read from abstracts or from others' tables. Another 8 measured centres have no finished calculation.", "known_error": "In tests in HSE06 on a few centres, the largest coupling of the atom with the most spin changed by up to 7% in a cell twice as large (5 centres, in SiC, AlN, Si₃N₄ and HfO₂), by up to 3% with a higher cutoff and finer grids (9 centres), and by under 1% when relaxed further (10). In the first two of those tests, weaker couplings changed by up to 11% and 6%. All of those were at the Γ point. For five more centres in smaller cells of InGaZnO₄, In₂O₃ and ZnO, three of them at a mean-value point, the higher cutoff and finer grids changed none by over 4%. In narrower gaps the spin reaches further, and the errors are larger: for Se⁺ in Si, in PBEsol, 512 sites on a mesh changed the nearest Si's coupling by about 20%, and a weaker one by over a factor of two. Each PAW file was tested on a few small radicals or free ions, against all-electron X2C in PySCF in the same functional, with the coupling's operator by our own code. Each isotope below has VASP's error in a for the worst test with s-like spin, and for the worst with pure p or d spin, whose a comes from polarisation alone, where there was such a test. Those errors are percentages of the all-electron HSE06 value, and a positive one lies on the side away from zero. With p or d spin, much of r²SCAN's and PBEsol's difference from HSE06 in a is this error in the core's treatment, so b and the atoms' spins compare the functionals more fairly. The field gradients weren't tested in that way. Quadrupole couplings of B, Zn, Ga, Ge and In may be somewhat off. Searching 61 defects again, with three times the random moves, found a lower state at 7 of their 183 stable charges (4%).", "definitions": "Couplings are for H = S·A·I, with the state's whole spin S, and include the sign of the isotope's magnetic moment. The isotropic part a is the contact term. The axial part b is half of the dipolar principal value of largest size, so an axial tensor has a + 2b along its axis and a − b across it. At g = 2, 28.0 MHz splits a line by 1 mT. Vzz is the electric field gradient's principal value of largest size, and η is |Vxx − Vyy|/|Vzz|. In the methods other than HSE06, b and Vzz are from the principal values whose axes lie nearest to HSE06's. An atom's spin is the net spin, in electrons, of all the space that is nearer to it than to any other atom, so a vacancy's is shared among its neighbours. The parts by angular momentum are those within its PAW sphere, which misses much of a diffuse orbital and can take in some of a neighbour's. Places are in Å from the defect's middle. They and the axes are in the Cartesian frame of the primitive cell below. A small v is a vacancy.", "structure_in_HSE06": {"in_words": "One B lies on a 4-fold site of Si, with 4 O at 1.41 to 1.58 Å. One H lies between the sites, with 1 O at 0.98 Å. Those two atoms are 1.99 Å apart.", "atoms_as_element_x_y_z_spin": ["B -0.63 -0.59 0.48 -0.01", "H 0.63 0.59 -0.48 0.00", "O 0.52 -0.38 -0.57 0.00", "O -0.61 -1.75 1.28 0.07", "O -0.69 0.54 1.34 0.04", "O -1.78 -0.64 -0.56 0.84", "O 0.57 2.56 -0.13 0.00", "O -0.70 1.42 -2.23 0.02", "O 2.69 0.60 0.71 0.00", "O 2.64 1.44 -1.59 0.00", "Hf 2.76 -0.64 -1.17 0.00", "Si -0.67 2.67 -1.19 0.00", "Hf -0.65 -0.61 3.25 0.00", "Hf -0.64 -0.61 -2.73 -0.01", "O 1.44 -0.62 -3.03 0.00"]}, "spin_on_all_atoms_by_element": {"HSE06": {"B": -0.01, "H": 0.0, "Hf": -0.01, "O": 1.03, "Si": 0.0}, "DD-PBE0": {"B": -0.01, "H": 0.0, "Hf": -0.01, "O": 1.03, "Si": 0.0}, "r²SCAN": {"B": -0.02, "H": 0.0, "Hf": -0.02, "O": 1.04, "Si": 0.0}, "PBEsol": {"B": -0.01, "H": 0.0, "Hf": -0.02, "O": 1.03, "Si": 0.0}}, "isotopes": {"¹¹B": {"I": "3/2", "γ/2π_MHz/T": 13.663, "Q_barn": 0.04059, "natural_abundance_percent": 80.1, "tests_on_radicals": {"with s-like spin": {"all_electron_a_in_HSE06_MHz": 375, "VASP's_error_percent": {"HSE06": 1, "r²SCAN": 2, "PBEsol": 4}}, "with pure p spin": {"all_electron_a_in_HSE06_MHz": -22.0, "VASP's_error_percent": {"HSE06": 99, "r²SCAN": -81, "PBEsol": 5}}, "VASP's_error_in_b_in_HSE06_percent": 2}}, "¹H": {"I": "1/2", "γ/2π_MHz/T": 42.577, "natural_abundance_percent": 99.9885, "tests_on_radicals": {"with s-like spin": {"all_electron_a_in_HSE06_MHz": 1440, "VASP's_error_percent": {"HSE06": 0, "r²SCAN": 1, "PBEsol": 0}}}}, "¹⁷O": {"I": "5/2", "γ/2π_MHz/T": -5.774, "Q_barn": -0.0256, "natural_abundance_percent": 0.038, "tests_on_radicals": {"with s-like spin": {"all_electron_a_in_HSE06_MHz": -275, "VASP's_error_percent": {"HSE06": 3, "r²SCAN": 15, "PBEsol": 6}}, "with pure p spin": {"all_electron_a_in_HSE06_MHz": -58.8, "VASP's_error_percent": {"HSE06": 5, "r²SCAN": 69, "PBEsol": 19}}, "VASP's_error_in_b_in_HSE06_percent": 2}}, "¹⁷⁷Hf": {"I": "7/2", "γ/2π_MHz/T": 1.728, "Q_barn": 3.37, "natural_abundance_percent": 18.6, "tests_on_radicals": {"with pure d spin": "none", "with s-like spin": {"all_electron_a_in_HSE06_MHz": 511, "VASP's_error_percent": {"HSE06": 10, "r²SCAN": 10, "PBEsol": 12}}, "VASP's_error_in_b_in_HSE06_percent": -7}}, "²⁹Si": {"I": "1/2", "γ/2π_MHz/T": -8.465, "natural_abundance_percent": 4.6832, "tests_on_radicals": {"with s-like spin": {"all_electron_a_in_HSE06_MHz": -416, "VASP's_error_percent": {"HSE06": 1, "r²SCAN": -5, "PBEsol": 2}}, "with pure p spin": {"all_electron_a_in_HSE06_MHz": -145, "VASP's_error_percent": {"HSE06": 3, "r²SCAN": -15, "PBEsol": 8}}, "VASP's_error_in_b_in_HSE06_percent": -1}}}, "about_the_shells": "No symmetry was imposed on the runs. The approximate point group has those of the crystal's operations that keep the nearby atoms within 0.07 Å (0.2 Å in a flexible network, if its bonds match), and the main spins and their couplings within 15%, in HSE06 or on a mesh if one was run. Spins and tensors are averaged over it, since the supercell and its k-point often have less symmetry than the defect. Where they split like nuclei by more than that, the group found is too low. A shell is the nuclei of one element that lie about as far from the defect's middle and whose principal values match within about 5% of the largest, by symmetry or by chance. Its values are their mean, and its place, neighbours and axis are those of one of them. Only the defect's own atoms, those with the most spin and the most strongly coupled are given, and none that lies nearly as close to the defect's image in the next cell. The values are for one frozen structure, whose spin can be gathered on fewer atoms than ESR finds. A real centre that hops or tunnels between like distortions shows their average, and one on another of the host's sites may differ.", "approximate_point_group": "C1", "shells": [{"nucleus": "¹¹B", "count": 1, "role": "the defect's own", "place_Å": "-0.63 -0.59 0.48", "from_the_nearest_atom_with_the_most_spin_Å": 1.55, "neighbours": "4 O at 1.41 to 1.58 Å", "spin_on_each_atom": {"HSE06": -0.014, "DD-PBE0": -0.014, "r²SCAN": -0.017, "PBEsol": -0.01}, "spin_in_its_sphere_in_HSE06": {"s": -0.004, "p": -0.014}, "isotropic_a_MHz": {"HSE06": -19.2, "DD-PBE0": -19.4, "r²SCAN": -20.9, "PBEsol": -14.7}, "core's_part_of_a_in_HSE06_MHz": 1.92, "axial_b_MHz": {"HSE06": 3.39, "DD-PBE0": 3.47, "r²SCAN": 2.72, "PBEsol": 2.04}, "principal_values_in_HSE06_MHz": [-23.5, -21.7, -12.5], "axis_of_b_in_HSE06": "0.70 0.00 0.72", "quadrupole_coupling_eQVzz/h_MHz": {"HSE06": -1.42, "DD-PBE0": -1.44, "r²SCAN": -1.31, "PBEsol": -1.08}, "η_in_HSE06": 0.82}, {"nucleus": "¹H", "count": 1, "role": "the defect's own", "place_Å": "0.63 0.59 -0.48", "from_the_nearest_atom_with_the_most_spin_Å": 2.71, "neighbours": "1 O at 0.98 Å and 1 Hf at 2.55 Å", "spin_on_each_atom": {"HSE06": -0.001, "DD-PBE0": -0.001, "r²SCAN": 0.0, "PBEsol": 0.0}, "isotropic_a_MHz": {"HSE06": 0.22, "DD-PBE0": 0.22, "r²SCAN": 0.24, "PBEsol": 0.72}, "axial_b_MHz": {"HSE06": 3.19, "DD-PBE0": 3.25, "r²SCAN": 2.78, "PBEsol": 2.17}, "principal_values_in_HSE06_MHz": [6.61, -3.06, -2.89], "axis_of_b_in_HSE06": "0.90 0.44 0.01"}, {"nucleus": "¹⁷O", "count": 1, "role": "the one with the most spin in HSE06", "place_Å": "-1.78 -0.64 -0.56", "neighbours": "1 B at 1.55 Å and 2 Hf at 2.33 to 2.46 Å", "spin_on_each_atom": {"HSE06": 0.843, "DD-PBE0": 0.857, "r²SCAN": 0.735, "PBEsol": 0.566}, "spin_in_its_sphere_in_HSE06": {"s": 0.013, "p": 0.678}, "isotropic_a_MHz": {"HSE06": -55.4, "DD-PBE0": -57.2, "r²SCAN": -94.2, "PBEsol": -24.2}, "core's_part_of_a_in_HSE06_MHz": 108, "axial_b_MHz": {"HSE06": -127, "DD-PBE0": -129, "r²SCAN": -112, "PBEsol": -84.1}, "principal_values_in_HSE06_MHz": [-310, 72.1, 71.2], "axis_of_b_in_HSE06": "0.04 1.00 -0.09", "quadrupole_coupling_eQVzz/h_MHz": {"HSE06": -13.1, "DD-PBE0": -13.4, "r²SCAN": -10.9, "PBEsol": -6.98}, "η_in_HSE06": 0.56}, {"nucleus": "¹⁷O", "count": 1, "place_Å": "-0.61 -1.75 1.28", "from_the_nearest_atom_with_the_most_spin_Å": 2.44, "neighbours": "1 B at 1.41 Å and 2 Hf at 2.17 to 2.28 Å", "spin_on_each_atom": {"HSE06": 0.07, "DD-PBE0": 0.064, "r²SCAN": 0.106, "PBEsol": 0.132}, "spin_in_its_sphere_in_HSE06": {"s": 0.002, "p": 0.062}, "isotropic_a_MHz": {"HSE06": -7.62, "DD-PBE0": -7.79, "r²SCAN": -13.3, "PBEsol": -6.61}, "core's_part_of_a_in_HSE06_MHz": 10.2, "axial_b_MHz": {"HSE06": -12.4, "DD-PBE0": -11.5, "r²SCAN": -17.7, "PBEsol": -20.7}, "principal_values_in_HSE06_MHz": [-32.5, 4.89, 4.72], "axis_of_b_in_HSE06": "0.72 -0.03 0.69", "quadrupole_coupling_eQVzz/h_MHz": {"HSE06": -4.24, "DD-PBE0": -4.3, "r²SCAN": -3.69, "PBEsol": -3.1}, "η_in_HSE06": 0.58}, {"nucleus": "¹⁷O", "count": 1, "place_Å": "-0.69 0.54 1.34", "from_the_nearest_atom_with_the_most_spin_Å": 2.49, "neighbours": "1 B at 1.42 Å and 2 Hf at 2.15 to 2.22 Å", "spin_on_each_atom": {"HSE06": 0.039, "DD-PBE0": 0.036, "r²SCAN": 0.061, "PBEsol": 0.084}, "spin_in_its_sphere_in_HSE06": {"s": 0.001, "p": 0.035}, "isotropic_a_MHz": {"HSE06": -4.06, "DD-PBE0": -4.12, "r²SCAN": -7.25, "PBEsol": -4.17}, "core's_part_of_a_in_HSE06_MHz": 5.76, "axial_b_MHz": {"HSE06": -7.21, "DD-PBE0": -6.75, "r²SCAN": -10.4, "PBEsol": -13.2}, "principal_values_in_HSE06_MHz": [-18.5, 3.36, 2.95], "axis_of_b_in_HSE06": "0.70 0.05 0.72", "quadrupole_coupling_eQVzz/h_MHz": {"HSE06": -4.1, "DD-PBE0": -4.15, "r²SCAN": -3.63, "PBEsol": -3.13}, "η_in_HSE06": 0.63}, {"nucleus": "¹⁷⁷Hf", "count": 1, "place_Å": "-4.03 -0.61 -1.16", "from_the_nearest_atom_with_the_most_spin_Å": 2.33, "neighbours": "8 O at 2.05 to 2.33 Å", "spin_on_each_atom": {"HSE06": -0.007, "DD-PBE0": -0.006, "r²SCAN": -0.008, "PBEsol": -0.006}, "spin_in_its_sphere_in_HSE06": {"p": -0.001, "d": -0.006}, "isotropic_a_MHz": {"HSE06": -9.89, "DD-PBE0": -9.94, "r²SCAN": -9.8, "PBEsol": -7.9}, "axial_b_MHz": {"HSE06": -0.66, "DD-PBE0": -0.68, "r²SCAN": -0.65, "PBEsol": -0.43}, "principal_values_in_HSE06_MHz": [-11.2, -9.35, -9.12], "axis_of_b_in_HSE06": "0.96 -0.01 0.27"}, {"nucleus": "¹⁷O", "count": 1, "place_Å": "-0.70 1.42 -2.23", "from_the_nearest_atom_with_the_most_spin_Å": 2.87, "neighbours": "1 Si at 1.63 Å and 2 Hf at 2.09 to 2.33 Å", "spin_on_each_atom": {"HSE06": 0.017, "DD-PBE0": 0.016, "r²SCAN": 0.022, "PBEsol": 0.026}, "spin_in_its_sphere_in_HSE06": {"s": 0.001, "p": 0.015}, "isotropic_a_MHz": {"HSE06": -3.51, "DD-PBE0": -3.53, "r²SCAN": -4.51, "PBEsol": -2.73}, "core's_part_of_a_in_HSE06_MHz": 2.47, "axial_b_MHz": {"HSE06": -3.28, "DD-PBE0": -3.17, "r²SCAN": -4.11, "PBEsol": -4.31}, "principal_values_in_HSE06_MHz": [-10.1, -0.29, -0.18], "axis_of_b_in_HSE06": "0.54 0.62 -0.57", "quadrupole_coupling_eQVzz/h_MHz": {"HSE06": -2.76, "DD-PBE0": -2.77, "r²SCAN": -2.54, "PBEsol": -2.44}, "η_in_HSE06": 0.98}, {"nucleus": "²⁹Si", "count": 1, "place_Å": "-3.94 -0.61 1.80", "from_the_nearest_atom_with_the_most_spin_Å": 3.2, "neighbours": "4 O at 1.62 to 1.63 Å", "spin_on_each_atom": {"HSE06": -0.001, "DD-PBE0": -0.001, "r²SCAN": -0.001, "PBEsol": -0.001}, "isotropic_a_MHz": {"HSE06": 1.02, "DD-PBE0": 0.96, "r²SCAN": 1.84, "PBEsol": 2.34}, "axial_b_MHz": {"HSE06": -0.36, "DD-PBE0": -0.37, "r²SCAN": -0.32, "PBEsol": -0.25}, "principal_values_in_HSE06_MHz": [1.45, 1.32, 0.29], "axis_of_b_in_HSE06": "-0.66 0.02 0.75"}], "agreement_between_methods": {"about": "Each is against HSE06. The overlap is 1 − Σ|s − s′|/Σ(|s| + |s′|) over all atoms, and is 1 where their spins are the same. The counts and the mean are over the shells above that have a principal value of 5 MHz or more in HSE06, and the mean is of the changes' sizes, in the principal value whose axis lies nearest to that of HSE06's largest. DD-PBE0 has nearly HSE06's share of exact exchange in this host, so their agreement is little test.", "DD-PBE0": {"overlap_of_the_atoms'_spins": 0.99, "shells_with_the_same_sign_of_a": "7 of 7", "same_strongest_shell": true, "mean_change_in_the_largest_principal_value_percent": 2}, "r²SCAN": {"overlap_of_the_atoms'_spins": 0.89, "shells_with_the_same_sign_of_a": "7 of 7", "same_strongest_shell": true, "mean_change_in_the_largest_principal_value_percent": 21}, "PBEsol": {"overlap_of_the_atoms'_spins": 0.73, "shells_with_the_same_sign_of_a": "7 of 7", "same_strongest_shell": true, "mean_change_in_the_largest_principal_value_percent": 33}}, "host_crystal": {"space_group": "I4_1/amd", "primitive_cell_Å": ["3.2906 3.2906 2.9854", "-3.2906 -3.2906 2.9854", "3.2906 -3.2906 -2.9854"], "supercell_matrix": [[3, 1, 1], [-1, 0, 2], [-2, -3, -2]], "nearest_image_Å": 13.7}, "run_times": ["a rough start in PBEsol or PBEsol+U, an HSE06 relaxation, and the couplings in HSE06 and then in the three other methods, in VASP (181 atoms): 7,758 s on 16 vCPUs (Intel Xeon)."]}